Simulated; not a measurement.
{"formula": "BaLaAl2Ge2", "space_group": "P-3m1", "property": "optical response and colour of a metal", "method": {"name": "r²SCAN", "program": "dft", "known_error": "In our tests on 21 metals, its reflectance near 633 nm missed the measured one by 4 percentage points in the median, but by 19 to 28 in copper, TiN and AuAl₂, and in an earlier test by 38 in VN."}, "notes": ["The spectrum is that of independent particles, without local fields or spin–orbit coupling. The free electrons' damping isn't calculated, but taken as 0.1 eV. The transitions between bands are smeared by 0.1 eV, and their lifetimes, which would smooth peaks and dips, are left out.", "A reflectance is a flat surface's at normal incidence, and the colour is that of its mirror reflection in daylight. They and ε are means over polarisations. The film is free-standing and has that mean ε, and the sunlight is AM1.5G. The sphere is far smaller than the wavelength, and a value for a range is a mean over photon energy. The dip is the lowest clear local minimum from 390 to 750 nm, and its place is only rough.", "r²SCAN misplaces the f levels of La, so the transitions from or to them are unreliable.", "The lowest plasmon is taken as the first energy at which ε₁ rises through zero with an ε₂ under 2, or under 5 if that zero is sharp. The strongest peak of energy loss can lie far higher. Over 8 eV ε₁ often grazes zero, so the plasmon can be many eV wide, and another zero could have counted. Its energy hasn't been tested against measurement."], "structure": {"cell": {"a": 4.291, "c": 9.756}, "sites": [["Ba", "1a", 0, 0, 0], ["La", "1b", 0, 0, 0.5], ["Al", "2d", "1/3", "2/3", 0.2708], ["Ge", "2d", "1/3", "2/3", 0.7378]], "relaxed_in": "r²SCAN", "starting_structure": "a calculated one from the Alexandria database"}, "values": {"unscreened_plasma_energy_of_free_electrons_eV": 3.13, "least_unscreened_plasma_energy_over_polarisations_eV": 2.4, "polarisation_of_plasmon_and_onset": "across c", "lowest_plasmon_eV": 12.19, "interband_onset_eV": null, "reflectance_percent": {"450 nm": 42, "550 nm": 44, "633 nm": 44, "650 nm": 44}, "permittivity_at_633_nm": {"ε1": 9.5, "ε2": 15}, "dip_in_reflectance": {"wavelength_nm": 490, "reflectance_percent": 39}, "interband_ε2": {"0.5 eV": 29, "0.75 eV": 23, "1 eV": 26, "1.25 eV": 14, "1.5 eV": 11, "2 eV": 16, "3 eV": 14, "5 eV": 8.2}, "colour_CIELAB": {"L*": 72, "a*": 2, "b*": 3, "C*": 3}, "sunlight_absorbed_by_an_opaque_piece_percent": 53, "daylight_through_a_10_nm_film_percent": 29, "width_of_hyperbolic_range_eV": 0.0, "absorption_of_a_small_sphere_in_water_um2_per_um3": {"400 to 700 nm": 14, "700 to 1350 nm": 7.6}, "mean_interband_ε2_from_800_to_2500_nm": 20}, "ground_state": {"method": "r²SCAN", "program": "dft", "energy_above_hull_meV_per_atom": 24, "magnetic_order": "none"}, "notes_on_the_results": {"notes": ["The free electrons' plasma energy is 3.13 eV (3.4 across c and 2.4 along c). The plasmon is given for light polarised across c, where the crystal conducts best. That polarisation's ε₁ first rises through zero at 1.30 eV, but with an ε₂ of 12 that is too damped to count as a plasmon. The lowest zero that is sharp, or has little loss, is the plasmon at 12.19 eV.", "Up to 8 eV, the mean ε₂ of the transitions between bands has a local peak of 17 at 2.1 eV. For light polarised across c, the ε₂ of the transitions between bands is already over 1 at 0.3 eV, the lowest energy that is looked at, so no onset is given. A clear window, in which it stays under 1 just above the plasmon, is looked for only where the plasmon lies under 5 eV.", "At 633 nm, depending on the polarisation, it reflects 47% across c and 39% along c, a contrast of 8 points.", "Between 0.5 and 5 eV, a small sphere of it in water absorbs with its most prominent peak at 1.34 eV, where its cross-section for each volume is 10 μm² per μm³ and ε is 1.3 + 11i. By 5 eV that cross-section has risen further, to 64. The sphere's plasmon needs ε₁ near −3.5 and a small ε₂.", "From 3.27 eV to 5.00 eV, ε₁ is negative for one polarisation and positive for another, and that is the widest of several such stretches. But to count as hyperbolic it has to be larger in size than ε₂ in both, and no such range is 0.05 eV wide. Within that stretch it comes nearest at 4.20 eV, where ε is −4.6 + 8.7i across c and 4.7 + 8.9i along c."]}, "run_times": {"this_property": ["r²SCAN single point with independent-particle optics (6 atoms, 500 k-points, 89 bands, k·p interpolation between the k-points): 58 s on 4 vCPUs (AMD EPYC)."]}}